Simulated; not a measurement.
{"formula": "Ti3InO", "space_group": "Cmcm", "property": "Raman spectrum", "method": {"name": "harmonic modes at Γ, from force constants by perturbation theory in r²SCAN", "program": "The DFT code, with our own scripts for the modes and their symmetries", "known_error": "In our tests on 8 metals, half of 23 measured Raman lines were met within 2.1%, but three were 13 to 15% off."}, "notes": ["The lines' areas aren't calculated.", "The k-points can move a metal's low modes far: in our tests a denser mesh raised one by half in one metal, and made a large imaginary one real in another."], "caution": "Some of these results are doubtful; see the notes after them.", "values": {"lines_allowed_by_symmetry": 12, "strongest_line_cm-1": null, "strongest_line_percent_of_area": null, "strongest_line_efficiency_1e-9_per_cm_per_sr": null, "total_efficiency_1e-9_per_cm_per_sr": null, "lines": [{"frequency_cm-1": 84, "symmetry": "B1g", "kinetic_energy_and_motion": "In 94%"}, {"frequency_cm-1": 104, "symmetry": "Ag", "kinetic_energy_and_motion": "In 79%, Ti 21%"}, {"frequency_cm-1": 145, "symmetry": "B3g", "kinetic_energy_and_motion": "In 83%, Ti 17%"}, {"frequency_cm-1": 191, "symmetry": "Ag", "kinetic_energy_and_motion": "Ti 100%"}, {"frequency_cm-1": 197, "symmetry": "B1g", "kinetic_energy_and_motion": "Ti 97%"}, {"frequency_cm-1": 215, "symmetry": "B1g", "kinetic_energy_and_motion": "Ti 97%"}, {"frequency_cm-1": 218, "symmetry": "B2g", "kinetic_energy_and_motion": "Ti 100%"}, {"frequency_cm-1": 224, "symmetry": "B3g", "kinetic_energy_and_motion": "Ti 89%"}, {"frequency_cm-1": 239, "symmetry": "B3g", "kinetic_energy_and_motion": "Ti 99%"}, {"frequency_cm-1": 262, "symmetry": "Ag", "kinetic_energy_and_motion": "Ti 87%"}, {"frequency_cm-1": 293, "symmetry": "Ag", "kinetic_energy_and_motion": "Ti 93%"}, {"frequency_cm-1": 297, "symmetry": "B3g", "kinetic_energy_and_motion": "Ti 95%"}], "optical_modes_by_where_symmetry_allows_them": {"Raman": "4Ag + 3B1g + B2g + 4B3g", "infrared": "5B1u + 5B2u + 3B3u", "neither Raman nor infrared": "2Au"}}, "structure": {"cell": {"a": 3.055, "b": 11.085, "c": 8.784}, "sites": [["Ti", "4c", 0, 0.0227, 0.25], ["Ti", "8f", 0, 0.3786, 0.0228], ["In", "4c", 0, 0.749, 0.25], ["O", "4a", 0, 0, 0]], "relaxed_in": "r²SCAN", "starting_structure": "a calculated one from the Open Quantum Materials Database"}, "ground_state": {"method": "r²SCAN", "program": "dft", "energy_above_hull_meV_per_atom": 26, "magnetic_order": "none"}, "notes_on_the_results": {"notes": ["In r²SCAN the crystal has no gap, so any laser would be in resonance.", "A separate calculation of its harmonic spectrum, by frozen waves, found no imaginary mode at its own wavevectors."]}, "run_times": {"this_property": ["r²SCAN DFPT Γ-point phonons with their ground state (10 atoms, 648 k-points): 46 min on 16 vCPUs (Intel Xeon)."]}}